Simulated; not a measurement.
{"what": "Modifying a surface, as before an etch: added O, on bare Cu(111)", "coverage": "6 O atoms in the cell, which is 9.1 per nm², or 1/2 for each (1×1) cell of the unreconstructed face", "series": "The coverage changes, through 1, 3, 4, 6, 9, 12 and 18 in the cell.", "method": "Plane-wave PAW DFT in our DFT code, with a smooth cutoff centred on 570 eV, a shifted 4×4 mesh, a dipole correction, and Gaussian smearing of 0.2 eV, extrapolated to zero. Slabs and gases were relaxed in r²SCAN+rVV10. RPBE and rev-vdW-DF2 are single points on the r²SCAN+rVV10 structures and lattice, and of those only rev-vdW-DF2 has dispersion. The cell keeps the untreated lattice, so a modified layer can be strained. Energies have no zero-point, thermal or spin–orbit terms, and none is a barrier. Each slab's energy had a search for lower electronic states, spin-polarised ones included. Each gas is the lowest of a few shapes, in each functional's own lowest spin, which needn't be the measured ground state.", "starting_surface": "Cu₆₀, over 65.9 Å². The slab was cut from the bulk crystal, with 5 atomic layers. The lowest 2 are held at the bulk's places.", "search": "Basin hopping with short anneals, on the learned potentials PET-MAD-XS and PET-MAD-S (1.6), which have no spin, tried 8,594 structures, with the added atoms on the surface, in its bonds and beneath it. From the lowest, 200 more were tried on another learned potential. The lowest structures on like materials, at a lower coverage (repeated at other sites) and with other added elements were also tried here, first on a learned potential. The surface's own atoms could move, but none was added or lost. A structure didn't count if a molecule had come off, if two like added atoms had bonded, if one lay among the held atoms, or if it stood over 6 Å above the starting top. DFT calculated 20 of them and relaxed 8, with PET-MAD-S choosing the optimiser's steps. DFT ranked them without spin, apart from the few that had a search for lower states, and then tried 19 of the others again with spin. The lowest in this cell needn't be the real surface's form, nor one that it can reach.", "known_errors": "This kind's check against measurements passed for structures, and missed for energies and levels. In r²SCAN+rVV10, 25 bond lengths of adatoms on metals, Si and Ge were off by a mean 1.3% (0.03 Å), and the commonest site was right in all 30 layers, though for I on Ni(100) the lowest structure was a rebuilt one, and not the measured overlayer. It overbound H, O, Cl and I on metals by a mean 12% of the bond to the free atom (0.41 eV in 14 cases, against a mark of 8%), and by 28% in the four with a halogen. On those 14, rev-vdW-DF2 erred by 12% and RPBE by 5%. They take the lowest calculated coverage, which can be below the measured one. In r²SCAN+rVV10, eight changes of a work function, ionisation energy or electron affinity were off by a mean 38% (0.51 eV, against a mark of 25%), and 11 of 12 measured signs were right. The largest error was 87% (2.6 eV), for O on diamond, where the search found a rebuilt layer that the real surface needn't have. Against nine measured enthalpies of reactions among main-group gases, the bare electronic energies were off by a mean 2% (0.16 eV) in r²SCAN+rVV10, 8% in RPBE, 5% in rev-vdW-DF2 and 2% in HSE06. Against four of tungsten's fluorides, which also lack spin–orbit coupling, r²SCAN+rVV10 overbound by a mean 7% (0.9 eV). Removal energies haven't been checked against measurements, and aren't etch rates. They can jump by several eV between coverages, with how well the hole heals. Of about 1,600 whose remaining atoms another calculation also reached, a fifth were over 10% lower with the rest in its lowest known form. RPBE's removal energies can be far below the others'. In one test each on Si, TiN and HfO₂, relaxing the slabs in RPBE at its own volume raised them by 1, 5 and 19% (up to 0.65 eV), which closed under a fifth of that difference. A second search, twice as hard and from another seed, ended over 0.05 eV a cell above or below the first in 3 of 78 plain overlayers, and in 33 of 76 rebuilt layers. Those 33 differed by a median 3% of the mean reaction energy (0.04 eV), and four by over 10%. On the same structures and one k-point, VASP differed from our DFT code by a mean 0.7% in both 173 reaction energies (0.01 eV) and 100 removal energies (0.03 eV). Lower structures can still have been missed. A rebuilt layer's shift of levels depends on the structure that its search ended in, which all the methods share. In 76 such layers a second search moved it by a mean 22% (0.24 eV) in r²SCAN+rVV10, and by up to 2 eV, with a change of sign. It moved 78 plain overlayers' shifts by a mean 4%, and seven of those by 0.05 to 0.5 eV.", "lowest_structure_in_r²SCAN+rVV10": "Back bonds broken in the cell: 29. Added atoms that lie beneath a neighbour: 3. Atoms other than H, N, O, S and halogens that lie over 1.2 Å from the starting places that they best match: 9 Cu (up to 2.0 Å; 3 lifted by over 1.5 Å, and at most 1.9). With so many moved, another matching of the atoms could give far fewer broken and new bonds. New bonds among the surface's own atoms: 10 Cu–Cu.", "reaction_energies_eV (negative is downhill)": [{"reaction": "1/2 O₂(g) → O(surface)", "mean_from_the_starting_surface": {"r²SCAN+rVV10": -1.7, "RPBE": -1.13, "rev-vdW-DF2": -1.58}, "methods_on_its_sign": "they agree", "mean_from_4_to_6_in_the_cell": {"r²SCAN+rVV10": -1.55, "RPBE": -1.24, "rev-vdW-DF2": -1.62}}, {"reaction": "O(g) → O(surface)", "mean_from_the_starting_surface": {"r²SCAN+rVV10": -4.54, "RPBE": -4.03, "rev-vdW-DF2": -4.66}, "methods_on_its_sign": "they agree"}, {"reaction": "H₂O(g) → O(surface) + H₂(g)", "mean_from_the_starting_surface": {"r²SCAN+rVV10": 0.78, "RPBE": 1.23, "rev-vdW-DF2": 0.85}, "methods_on_its_sign": "they agree"}], "taking_off_an_atom": {"about": "The energy to take one atom of the surface into the gas, alone or with ligands from within 5 Å. PET-MAD-S ranked up to 12 unlike atoms that have enough within that reach, mostly with only their own and the nearest others, and DFT relaxed what the easiest of those left behind. That had no further search, so each value is an upper bound on its reaction's energy in this cell. A lone atom was taken from a modified site. Bonds and moves are net changes, since a like atom can drop into the hole. Only these products were tried.", "from_this_surface": [{"leaves_as": "Cu(g)", "its_unpaired_electrons_in_r²SCAN+rVV10": 1, "energy_eV": {"r²SCAN+rVV10": 4.29, "RPBE": 3.09, "rev-vdW-DF2": 3.74}, "methods_on_the_sign": "they agree", "bonds_cut": {"Cu–Cu": 7, "Cu–O": 1}, "atoms_tried": 10, "largest_move_of_the_rest_Å": 0.31}, {"leaves_as": "CuO(g)", "its_unpaired_electrons_in_r²SCAN+rVV10": 1, "energy_eV": {"r²SCAN+rVV10": 5.42, "RPBE": 3.6, "rev-vdW-DF2": 4.77}, "methods_on_the_sign": "they agree", "bonds_cut": {"Cu–Cu": 7, "Cu–O": 4}, "net_bonds_gained_by_the_rest": {"Cu–Cu": 3, "Cu–O": 1}, "its_ligands": "It had 1 of its 1 ligand already.", "atoms_tried": 12, "largest_move_of_the_rest_Å": 0.99}], "from_the_starting_surface": [{"leaves_as": "Cu(g)", "its_unpaired_electrons_in_r²SCAN+rVV10": 1, "energy_eV": {"r²SCAN+rVV10": 5.08, "RPBE": 3.77, "rev-vdW-DF2": 4.41}, "methods_on_the_sign": "they agree", "bonds_cut": {"Cu–Cu": 9}, "atoms_tried": 1, "largest_move_of_the_rest_Å": 0.04}]}, "the_modified_layer": {"about": "All in r²SCAN+rVV10, as means over each group. For the surface's own atoms, two numbers are the values before and after the modification. Bonds are judged by distance. A back bond joins two of the starting surface's atoms, other than H and terminal groups, and counts as broken once it's 25% longer or another atom has gone into it. ICOHP (more negative for a stronger covalent bond, and not a bond energy) and the bond order ICOBI come from our DFT code's own, still provisional projection, and compare only between bonds of the same elements. Bader's charges are left out where their basins are in doubt. Löwdin's depend on the projection, and show only trends.", "added_atoms": [{"atoms": "2 O, bonded to 4 Cu, with at least one of those over 0.6 Å above it", "height_over_those_Å": 0.46, "Bader_charge_e": -1.11, "Löwdin_charge_e": -1.04, "O–Cu": {"length_Å": 1.925, "range_Å": [1.82, 2.19], "ICOHP_eV": -2.31, "ICOBI": 0.29}}, {"atoms": "2 O, bonded to 3 Cu", "height_over_those_Å": 0.55, "Bader_charge_e": -1.07, "Löwdin_charge_e": -1.0, "O–Cu": {"length_Å": 1.821, "ICOHP_eV": -3.07, "ICOBI": 0.4}}, {"atoms": "1 O, bonded to 4 Cu", "height_over_those_Å": 0.26, "Bader_charge_e": -1.12, "Löwdin_charge_e": -1.04, "O–Cu": {"length_Å": 1.899, "range_Å": [1.86, 2.0], "ICOHP_eV": -2.43, "ICOBI": 0.29}}, {"atoms": "1 O, bonded to 5 Cu, with at least one of those over 0.6 Å above it", "height_over_those_Å": 0.32, "Bader_charge_e": -1.13, "Löwdin_charge_e": -1.09, "O–Cu": {"length_Å": 2.053, "range_Å": [1.94, 2.32], "ICOHP_eV": -1.48, "ICOBI": 0.17}}], "lowest_and_highest_added_atom_over_the_starting_top_Å": [-0.72, 2.62], "mean_distance_to_the_nearest_like_added_atom_Å": {"O": 3.22}, "the_surface's_atoms": [{"atoms": "6 Cu, bonded to 1 O of the added atoms", "rise_Å": 0.0, "Bader_charge_e": [0.01, 0.24], "change_of_Löwdin_charge_e": 0.19, "back_bonds_an_atom": {"before": 11.0, "kept": 9.0, "broken": 2.0, "new": {"Cu": 0.8}}, "kept_back_bonds": {"to": "Cu", "length_Å": [2.514, 2.577], "ICOHP_eV": [-0.83, -0.72], "ICOBI": [0.106, 0.097]}}, {"atoms": "4 Cu, bonded to 2 O of the added atoms", "rise_Å": 0.25, "Bader_charge_e": [-0.03, 0.59], "change_of_Löwdin_charge_e": 0.48, "back_bonds_an_atom": {"before": 9.0, "kept": 5.8, "broken": 3.2, "new": {"Cu": 1.0}}, "kept_back_bonds": {"to": "Cu", "length_Å": [2.51, 2.765], "ICOHP_eV": [-0.83, -0.46], "ICOBI": [0.118, 0.068]}}, {"atoms": "3 lifted Cu, bonded to 2 O of the added atoms", "rise_Å": 1.83, "Bader_charge_e": [-0.03, 0.65], "change_of_Löwdin_charge_e": 0.55, "back_bonds_an_atom": {"before": 9.0, "kept": 6.0, "broken": 3.0}, "kept_back_bonds": {"to": "Cu", "length_Å": [2.518, 2.72], "ICOHP_eV": [-0.92, -0.38], "ICOBI": [0.134, 0.07]}}, {"atoms": "1 Cu, bonded to 3 O of the added atoms", "rise_Å": 0.96, "Bader_charge_e": [-0.03, 0.76], "change_of_Löwdin_charge_e": 0.59, "back_bonds_an_atom": {"before": 9.0, "kept": 3.0, "broken": 6.0}, "kept_back_bonds": {"to": "Cu", "length_Å": [2.517, 2.734], "ICOHP_eV": [-0.92, -0.4], "ICOBI": [0.134, 0.063]}}], "broken_back_bonds_in_the_cell": 29}, "levels_eV": {"work_function_before_and_after": {"r²SCAN+rVV10": [4.95, 4.8], "RPBE": [4.66, 4.52], "rev-vdW-DF2": [5.06, 4.99]}, "its_change": {"r²SCAN+rVV10": -0.14, "RPBE": -0.15, "rev-vdW-DF2": -0.07}}, "other_structures": {"others_that_r²SCAN+rVV10_relaxed_to_within_0.01_to_0.2_eV_a_cell": 3, "some_with_other_sites_or_bonds (which needn't be the next lowest)": [{"r²SCAN+rVV10_energy_above_this_one_eV_a_cell": 0.16, "added_atoms": "3 O bonded to 4 Cu, with at least one of those over 0.6 Å above it; 2 O bonded to 4 Cu; 1 O bonded to 3 Cu. Broken bonds of the surface's own: 27. New ones: 5."}]}, "structure": {"about": "Relaxed in r²SCAN+rVV10, in Cartesian Å, and without its 36 deepest atoms.", "cell": [[8.721, 0.0, 0.0], [-4.36, 7.553, 0.0], [0.0, 0.0, 28.0]], "added": ["O 2.59 7.21 12.81", "O 0.49 2.19 11.55", "O 3.85 4.11 11.38", "O 3.84 0.73 11.24", "O -1.48 4.89 10.19", "O -2.86 7.50 9.47"], "others": ["Cu 8.07 0.90 12.08", "Cu 3.22 5.69 12.01", "Cu 5.43 0.22 11.98", "Cu 2.10 1.43 11.15", "Cu 5.44 4.62 10.59", "Cu -0.42 3.39 10.51", "Cu -0.77 6.60 10.45", "Cu 4.40 2.34 10.21", "Cu 2.30 3.85 10.20", "Cu 4.11 6.99 10.14", "Cu 1.78 6.30 10.10", "Cu 6.67 1.27 10.08", "Cu 0.70 1.31 8.25", "Cu 0.77 3.78 8.24", "Cu 5.07 3.72 8.22", "Cu -1.44 4.99 8.19", "Cu 2.91 5.08 8.18", "Cu 2.92 2.54 8.17", "Cu 5.11 1.24 8.15", "Cu -1.44 2.52 8.13", "Cu 2.96 0.03 8.13", "Cu 5.11 6.20 8.09", "Cu 2.88 7.54 8.08", "Cu 0.68 6.29 8.06"]}, "run_times": ["r²SCAN+rVV10 relaxation of the starting surface in our DFT code, with other functionals' single points (60 atoms): 831 s on 16 vCPUs (AMD EPYC).", "r²SCAN+rVV10 relaxations of a gas in our DFT code, with other functionals' single points, 6 runs (1 to 3 atoms): 29 to 800 s each on 8 vCPUs (AMD EPYC).", "relaxations with the treatment undone, on the learned potential PET-MAD-S (1.6): 35 s on 32 vCPUs (AMD EPYC).", "r²SCAN+rVV10 relaxations of the surfaces that products leave behind, in our DFT code, with other functionals' single points, 2 runs (59 to 64 atoms): 465 to 1,231 s each on 32 vCPUs (AMD EPYC).", "basin hopping on the learned potentials PET-MAD-XS and PET-MAD-S (1.6), 2 runs (66 atoms): 643 to 975 s each on 16 vCPUs (AMD EPYC, Intel Xeon).", "random changes to structures, with no calculation: 6 s on 4 vCPUs (Intel Xeon).", "relaxations with a learned potential, and not DFT, 4 runs (66 atoms): 1 to 40 s each on one shared H100.", "r²SCAN+rVV10 relaxations of a coverage's candidates in our DFT code, with other functionals' single points, 2 runs (66 atoms): 1,956 to 8,029 s each on 32 vCPUs (AMD EPYC, Intel Xeon)."]}